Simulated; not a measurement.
{"reaction": "[As(C₂H₃O₂)(OH)₂] + C₂H₄O₂ ⇌ [As(C₂H₃O₂)₂(OH)(H₂O)]", "what": "Exchange of hydroxide, oxide or water for C₂H₄O₂, to give As(III) with 2 × acetate, at a net charge of 0", "ligand": {"name": "acetate", "as_a_neutral_molecule": "C₂H₄O₂", "SMILES_without_its_movable_protons,_and_with_its_donors_numbered": "[O-:1]C(C)=[O:2]"}, "about": "An equilibrium in water at 25 °C and infinite dilution, of the sort that decides what wet etches, cleans and polishes dissolve and keep in solution. A complex here has one central atom, and is given in its lowest form found, with whatever number of bound waters that has. Ions and ligands are crossed to fill series, so many of these species would really precipitate, polymerise or react further, or form too slowly to be seen, and none of that is considered.", "series": ["Exchange of hydroxide, oxide or water for C₂H₄O₂, to give M(III) with 2 × acetate, at a net charge of 0", "Exchange of hydroxide, oxide or water for L, with a charge of 0, to give As(III) with 2 × L, at a net charge of 0", "Exchange of hydroxide, oxide or water for C₂H₄O₂, to give As(III) with n × acetate, at a net charge of 0", "Exchange of hydroxide, oxide or water for C₂H₄O₂, to give As(III) with 2 × acetate, at a net charge of q"], "method": {"solvent": "There are two models of the water, both inside a continuum. The fuller one gives each solute 12 explicit outer waters, beyond any that are bound to its centre. The other has no outer waters. The continuum has no hydrogen bonds, and hydrates small or highly charged ions too weakly, so without outer waters a reaction that neutralises charge is often too favourable by many powers of ten.", "structures": "The learned potential OrbMol-v2, with a cheap continuum and corrections from DFT, searched the number of bound waters, the donors, the protons' places, the shape and the conformation. The lowest forms were then relaxed in B3LYP-D4 by PySCF, in C-PCM water with SMD's radii, with def2-SVP on H to F, def2-TZVP on heavier atoms (less the main groups' f functions), and diffuse functions on N, chalcogens and halogens. They were ranked by their free energy in ωB97M-V, the main method, less 8 kJ/mol for each bound water, which is our estimate of its gain from outer waters. The lowest was given outer waters, as were any close second and any likely form with one or two more bound waters, which may last only among outer ones. The lowest of those was then taken, by that method and the potential's vibrations, or by DFT's own where those were in doubt. It's used in every method. The model with no outer waters uses the form from which that cluster was begun, which needn't be its own lowest. Except under its clusters, a species is described below as it is with no outer waters.", "outer_waters": "The learned potential searched about 250 arrangements of the outer waters on that form, and B3LYP-D4 relaxed the whole of the likeliest cluster in which the solute keeps its protons and ligands. Its vibrations are from one-sided differences of DFT's forces, less the potential's estimate of their anharmonic error. A solute X has the chemical potential of X(H₂O)₁₂, less that of (H₂O)₁₂ at a twelfth of the liquid's concentration. One minimum so stands for the liquid's many arrangements. Bound waters may come off as it relaxes, which leaves more than 12 outer ones, and those further ones are subtracted at water's own chemical potential. The solute's conformation isn't searched again among the waters, so it may keep an inner hydrogen bond that they would really open. A free ligand, or an ion with only water's ligands, usually has the mean of two or three independent searches. Any CCSD(T) value with outer waters is ωB97M-V's, plus what CCSD(T) changes in the reaction without them, in which each proton is for this counted as H₃O⁺ less H₂O. There is none if a species has another form among the waters.", "free_energies": "All methods share the terms for nuclear motion: a rigid rotor with B3LYP-D4's unscaled harmonic vibrations, from differences of its forces, with Grimme's free-rotor entropy for modes under about 100 cm⁻¹. Small imaginary wavenumbers, which waters' nearly free turns often give, count as real. The terms include the spin's multiplicity and the symmetry number, which for a complex and its clusters is that of its donors on the nearest ideal polyhedron, halved if it's chiral and its ligand isn't. A linear complex has the whole molecule's, if that is larger. Other forms, conformers and orbital degeneracy aren't counted. Solutes are at 1 mol/L, and water is the pure liquid.", "energies": "Final energies are single points by PySCF, in the def2-TZVPD basis with density fitting, in SMD's continuum of water at 25 °C, with SMD18's radii for Br and I and at least 2 Å for each metal. Elements past Kr have def2's scalar-relativistic core potentials, and there is no other relativity, no spin–orbit coupling and no counterpoise correction. The second continuum is C-PCM, with 1.2 times the van der Waals radii (1.32 Å for H, and at least 2.4 Å for metals) and no surface tensions. The values in a vacuum are on the same structures. There most ions with two or more negative charges don't bind their last electrons, which only the basis holds in. CCSD(T) is a composite estimate of its basis limit in a vacuum, with ωB97M-V's solvation energy added: Hartree–Fock in quadruple zeta, MP2's correlation extrapolated from triple and quadruple zeta (both by PySCF), and Psi4's DLPNO-CCSD(T) less its local MP2 in triple zeta, with its normal cut-offs, but for a tight one on pairs and looser ones on triples. The bases are jun-cc-pV(n+d)Z for H, B to F and Al to Cl, cc-pwCVnZ for the d block, and aug-cc-pwCVnZ less its highest diffuse shell for the heavier p block, with core potentials from Cu on. The d block's outer cores and the heavier p block's d shells are correlated, and other cores are frozen. On 14 small reactions of ours, the local approximation was 0.014 eV (0.6% of their mean size) from canonical CCSD(T) on average, and at most 0.04 eV (3%), and bound every complex a little too weakly.", "water": "With outer waters, a water molecule's chemical potential is the step from (H₂O)₁₂ to (H₂O)₁₃, by the means of about 16 searches of each. Without them, it's that of one molecule in the continuum, at 55.34 mol/L.", "properties": "Charges, spins and Wiberg's bond orders are of ωB97M-V's orbitals in SMD, in intrinsic atomic orbitals that are built on the free atoms' Hartree–Fock orbitals. The frontier levels are that calculation's too, where the lowest empty one is often a diffuse state, and the dipole is about the centre of mass.", "tests": "Of 464 species that were searched again with twice the starts, 13 came out over 14 kJ/mol lower with outer waters, which is 2.5 powers of ten in a constant, and 13 as much higher. The largest fall was 25 kJ/mol. Of 925 searches of outer waters on ions that had several, 1 ended over 25 kJ/mol above their middle one, or the lower of two. Such a stray is left out, but wouldn't be noticed in a complex with a ligand, which nearly always has only one. In 189 reactions with no outer waters, ωB97M-V/def2-QZVPPD was 2.9 kJ/mol from the main method on average (4.2% of their free energies' mean size). In 189 reactions with no outer waters, ωB97M-V by Psi4 was 0.9 kJ/mol from the main method on average (1.3% of their free energies' mean size).", "runs": "The runs below include those on rival forms, whose warnings needn't apply to the forms that are used."}, "results": [{"model": "with 12 outer waters", "equation": "[As(C₂H₃O₂)(OH)₂] + C₂H₄O₂ ⇌ [As(C₂H₃O₂)₂(OH)(H₂O)]", "known_error": "We found too few measured constants of this sort to check it. As a rough guide, this is the check of our binding constants. Against 553 binding constants that were measured, or follow from measured constants, ωB97M-V's values with 12 outer waters were 2.5 powers of ten off on average (50% of their mean size), with a mean error of +1.8.", "scatter": "Independent searches of one solute's outer waters scatter by about 6 kJ/mol, which here is a standard deviation of about 1.5 in the value.", "log₁₀ K of exchange": {"ωB97M-V": -4.3, "PBE0-D3(BJ)": -6.0, "r²SCAN-D4": -5.8}, "agreement": "The 3 methods agree in sign, and span 1.7, or 40% of ωB97M-V's value. They share the structures and the model of the water, whose errors aren't in that spread."}, {"model": "with no outer waters", "equation": "[As(C₂H₃O₂)(OH)₂] + C₂H₄O₂ ⇌ [As(C₂H₃O₂)₂(OH)] + H₂O", "known_error": "We found too few measured constants of this sort to check it. As a rough guide, this is the check of our binding constants. Against 553 binding constants that were measured, or follow from measured constants, ωB97M-V's values with no outer waters were 9.3 powers of ten off on average (185% of their mean size), with a mean error of +9.3.", "log₁₀ K of exchange": {"ωB97M-V": -3.7, "PBE0-D3(BJ)": -3.8, "r²SCAN-D4": -3.5, "LC-ωPBE-D3(BJ)": -4.0, "CCSD(T)": -3.2}, "agreement": "The 5 methods agree in sign, and span 0.8, or 22% of ωB97M-V's value. They share the structures and the model of the water, whose errors aren't in that spread.", "in_another_continuum": {"ωB97M-V in C-PCM": -3.8}}], "free_energy's_parts_kJ_per_mol": {"ωB97M-V energy in a vacuum": 13.8, "ωB97M-V SMD solvation": -6.7, "B3LYP-D4 nuclear motion, with spin and symmetry": 14.0, "total with no outer waters": 21.1, "ωB97M-V change to the model with outer waters": 3.4, "total with 12 outer waters": 24.5}, "species": [{"species": "[As(C₂H₃O₂)(OH)₂]", "spin": "singlet", "coordination_number": 3, "shape": "trigonal pyramidal", "bonds_to_the_centre": [{"donor": "carboxyl O of C₂H₃O₂", "B3LYP-D4_lengths_Å": [1.919], "ωB97M-V_bond_orders": [0.6]}, {"donor": "OH", "B3LYP-D4_lengths_Å": [1.784, 1.805], "ωB97M-V_bond_orders": [0.86, 0.83]}], "ωB97M-V_charges_e": {"As": 1.4, "C₂H₃O₂": -0.54, "OH, on average": -0.43}, "most_positive_proton": {"on": "O", "ωB97M-V_charge_e": 0.416, "B3LYP-D4_bond_length_Å": 0.973}, "ωB97M-V_levels_eV": {"highest filled": -10.22, "lowest empty": 1.038}, "ωB97M-V_dipole_D": 0.75, "ωB97M-V_SMD_solvation_energy_kJ_per_mol": -67.7, "CCSD_T1_diagnostic": 0.0154, "B3LYP-D4_zero_point_energy_kJ_per_mol": 203.8, "symmetry_number": 1, "searched": {"relaxations by the learned potential": 176, "constitutions ranked by DFT": 12, "forms that DFT began to relax": 9}, "its_clusters_with_outer_waters": [{"hydrogen_bonds_given_to_the_outer_waters": 2, "hydrogen_bonds_taken_from_them": 4, "ωB97M-V_charge_on_them_e": -0.01, "B3LYP-D4_bonds_to_the_centre_Å": {"carboxyl O of C₂H₃O₂": [1.949], "OH": [1.755, 1.805]}, "ωB97M-V_chemical_potential_less_that_with_no_outer_waters_kJ_per_mol": 4.6}]}, {"species": "C₂H₄O₂", "spin": "singlet", "the_ligands'_movable_protons_are_on": {"carboxyl O": 1}, "most_positive_proton": {"on": "O", "ωB97M-V_charge_e": 0.427, "B3LYP-D4_bond_length_Å": 0.976}, "ωB97M-V_most_negative_donor's_charge_e": -0.61, "ωB97M-V_levels_eV": {"highest filled": -10.77, "lowest empty": 0.988}, "ωB97M-V_dipole_D": 2.73, "ωB97M-V_SMD_solvation_energy_kJ_per_mol": -27.4, "CCSD_T1_diagnostic": 0.0145, "B3LYP-D4_zero_point_energy_kJ_per_mol": 159.4, "symmetry_number": 1, "searched": {"relaxations by the learned potential": 132, "constitutions ranked by DFT": 1, "forms that DFT began to relax": 3}, "its_clusters_with_outer_waters": [{"hydrogen_bonds_given_to_the_outer_waters": 1, "hydrogen_bonds_taken_from_them": 2, "ωB97M-V_charge_on_them_e": 0.03, "ωB97M-V_chemical_potential_less_that_with_no_outer_waters_kJ_per_mol": 9.3}, {"hydrogen_bonds_given_to_the_outer_waters": 1, "hydrogen_bonds_taken_from_them": 3, "ωB97M-V_charge_on_them_e": -0.03, "ωB97M-V_chemical_potential_less_that_with_no_outer_waters_kJ_per_mol": 13.1}, {"hydrogen_bonds_given_to_the_outer_waters": 1, "hydrogen_bonds_taken_from_them": 2, "ωB97M-V_charge_on_them_e": 0.03, "ωB97M-V_chemical_potential_less_that_with_no_outer_waters_kJ_per_mol": 9.5}]}, {"species": "[As(C₂H₃O₂)₂(OH)]", "spin": "singlet", "coordination_number": 3, "shape": "trigonal pyramidal", "bonds_to_the_centre": [{"donor": "carboxyl O of C₂H₃O₂", "B3LYP-D4_lengths_Å": [1.866, 1.898], "ωB97M-V_bond_orders": [0.68, 0.64]}, {"donor": "OH", "B3LYP-D4_lengths_Å": [1.788], "ωB97M-V_bond_orders": [0.87]}], "ωB97M-V_charges_e": {"As": 1.41, "C₂H₃O₂, on average": -0.5, "OH": -0.4}, "most_positive_proton": {"on": "O", "ωB97M-V_charge_e": 0.421, "B3LYP-D4_bond_length_Å": 0.974}, "ωB97M-V_levels_eV": {"highest filled": -10.248, "lowest empty": 0.968}, "ωB97M-V_dipole_D": 2.17, "ωB97M-V_SMD_solvation_energy_kJ_per_mol": -71.0, "CCSD_T1_diagnostic": 0.0159, "B3LYP-D4_zero_point_energy_kJ_per_mol": 301.2, "symmetry_number": 1, "searched": {"relaxations by the learned potential": 220, "constitutions ranked by DFT": 15, "forms that DFT began to relax": 9}, "other_forms": [{"form": "[As(C₂H₃O₂)₂(OH)(H₂O)]", "spin": "singlet", "shape": "seesaw", "donors": {"carboxyl O of C₂H₃O₂": 2, "OH": 1, "H₂O": 1}, "free_energy_above_it_with_no_outer_waters_kJ_per_mol": {"ωB97M-V": 25.0, "PBE0-D3(BJ)": 24.5, "r²SCAN-D4": 23.9, "LC-ωPBE-D3(BJ)": 27.3}}], "B3LYP-D4_harmonic_wavenumbers_cm⁻¹": "40 45 46 69 82 90 111 125 172 222 271 277 310 328 534 555 607 609 638 697 710 940 948 1007 1011 1022 1047 1047 1258 1279 1367 1370 1408 1410 1417 1418 1689 1708 3050 3050 3133 3133 3176 3178 3746", "B3LYP-D4_atoms_Å": "As 0.000 0.000 0.000; O 1.145 1.069 -2.476; C 1.493 -0.092 -2.320; C 2.421 -0.842 -3.230; O 1.063 -0.827 -1.292; H 2.735 -0.205 -4.065; H 1.911 -1.742 -3.608; H 3.298 -1.178 -2.656; O -2.784 0.466 0.534; C -2.683 0.002 -0.596; C -3.833 -0.226 -1.532; O -1.506 -0.356 -1.099; H -4.774 0.087 -1.066; H -3.878 -1.293 -1.798; H -3.663 0.338 -2.462; O -0.046 -1.559 0.874; H -0.269 -1.400 1.808", "forms_compared_with_outer_waters": {"about": "Each is from its own search, and as DFT left it. Their free energies are by ωB97M-V and the learned potential's vibrations, and are unsure by about 10 kJ/mol. ", "forms": [{"form": "[As(C₂H₃O₂)₂(OH)(H₂O)]", "spin": "singlet", "shape": "seesaw", "donors": {"carboxyl O of C₂H₃O₂": 2, "OH": 1, "H₂O": 1}, "free_energy_kJ_per_mol": 0}, {"form": "[As(C₂H₃O₂)₂(OH)]", "spin": "singlet", "shape": "trigonal pyramidal", "donors": {"carboxyl O of C₂H₃O₂": 2, "OH": 1}, "free_energy_kJ_per_mol": 7}]}, "its_clusters_with_outer_waters": [{"its_form_in_this_cluster": {"form": "[As(C₂H₃O₂)₂(OH)(H₂O)]", "spin": "singlet", "shape": "seesaw", "donors": {"carboxyl O of C₂H₃O₂": 2, "OH": 1, "H₂O": 1}}, "hydrogen_bonds_given_to_the_outer_waters": 2, "hydrogen_bonds_taken_from_them": 5, "ωB97M-V_charge_on_them_e": -0.09, "B3LYP-D4_bonds_to_the_centre_Å": {"carboxyl O of C₂H₃O₂": [1.875, 1.943], "OH": [1.775], "H₂O": [2.697]}, "ωB97M-V_chemical_potential_less_that_with_no_outer_waters_kJ_per_mol": 9.7}], "the_first_cluster's_B3LYP-D4_atoms_Å": "As 0.000 0.000 0.000; O 0.381 0.798 -2.885; C 1.068 -0.171 -2.583; C 2.044 -0.831 -3.512; O 1.021 -0.742 -1.387; H 1.992 -0.378 -4.508; H 1.830 -1.909 -3.569; H 3.059 -0.718 -3.100; O -2.621 -0.735 1.142; C -2.560 -1.150 -0.020; C -3.671 -1.908 -0.685; O -1.506 -0.951 -0.776; H -4.473 -2.122 0.031; H -3.278 -2.841 -1.115; H -4.064 -1.300 -1.515; O 0.486 -1.358 1.034; H 0.449 -1.106 2.008; O 2.450 0.950 0.606; H 3.068 0.203 0.607; H 2.291 1.169 1.560; O -1.265 -3.971 3.657; H -1.095 -3.989 2.685; H -1.727 -3.116 3.797; O 0.378 -0.792 3.627; H 0.772 -1.597 4.049; H -0.588 -0.860 3.808; O 0.403 4.251 -0.341; H 0.245 3.921 0.579; H 1.261 3.853 -0.618; O -0.758 -3.818 0.933; H -0.293 -2.950 0.892; H -0.115 -4.464 0.604; O 2.724 2.976 -1.188; H 2.717 2.238 -0.532; H 3.538 3.468 -1.006; O -2.525 1.986 1.893; H -2.388 1.028 1.768; H -2.952 2.253 1.042; O -0.170 3.363 2.191; H -1.003 2.839 2.092; H 0.491 2.731 2.551; O 1.195 -3.220 4.580; H 0.314 -3.592 4.311; H 1.235 -3.327 5.543; O -3.604 2.437 -0.591; H -4.146 3.225 -0.746; H -2.773 2.583 -1.119; O 1.702 1.513 3.148; H 1.239 0.689 3.446; H 2.308 1.760 3.862; O -1.306 2.845 -1.933; H -0.783 2.056 -2.177; H -0.702 3.372 -1.348; O -2.314 -1.351 3.822; H -2.991 -0.973 4.402; H -2.597 -1.149 2.906"}], "run_times": ["a search by a learned potential (OrbMol-v2, with a cheap continuum), with single points and forces by B3LYP-D4 in C-PCM water in PySCF (15 atoms): 288 s on 8 vCPUs (AMD EPYC).", "relaxation of the likeliest forms by B3LYP-D4 in C-PCM water, in PySCF, 2 runs (15 to 23 atoms): 440 to 522 s each on 8 vCPUs (AMD EPYC).", "a search by a learned potential (OrbMol-v2, with a cheap continuum), with single points by B3LYP-D4 in C-PCM water in PySCF, 2 runs (3 to 8 atoms): 18 to 58 s each on 8 vCPUs (AMD EPYC).", "relaxation of the likeliest forms by B3LYP-D4 in C-PCM water, in PySCF, 2 runs (3 to 8 atoms): 17 to 38 s each on 4 vCPUs (AMD EPYC).", "vibrations by B3LYP-D4 in C-PCM water, in PySCF, 3 runs (3 to 12 atoms): 5 to 295 s each on 4 vCPUs (AMD EPYC).", "def2-TZVPD single points in PySCF, in four functionals in SMD water, and in ωB97M-V also in C-PCM and a vacuum, 11 runs (3 to 20 atoms): 11 to 567 s each on 4 vCPUs (AMD EPYC, Intel Xeon).", "a search for forms with more bound waters by a learned potential (OrbMol-v2, with a cheap continuum), with single points by B3LYP-D4 in C-PCM water in PySCF, 2 runs (15 to 20 atoms): 37 to 53 s each on 8 vCPUs (AMD EPYC).", "a search of outer waters by a learned potential (OrbMol-v2, with a cheap continuum), 6 runs (44 to 56 atoms): 580 to 915 s each on 32 vCPUs (AMD EPYC, Intel Xeon).", "relaxation with outer waters by B3LYP-D4 in C-PCM water, in PySCF, 6 runs (44 to 56 atoms): 288 to 1,054 s each on 16 vCPUs (AMD EPYC, Intel Xeon).", "vibrations with outer waters by B3LYP-D4 in C-PCM water, in PySCF, 8 runs (44 to 56 atoms): 1,165 to 1,994 s each on 32 vCPUs (AMD EPYC, Intel Xeon).", "def2-TZVPD single points in PySCF, in three functionals in SMD water (48 atoms): 989 s on 16 vCPUs (Intel Xeon).", "def2-TZVPD single points in PySCF, in three functionals in SMD water, 3 runs (44 atoms): 1,020 to 1,484 s each on 8 vCPUs (AMD EPYC, Intel Xeon).", "a search by a learned potential (OrbMol-v2, with a cheap continuum), with single points and forces by B3LYP-D4 in C-PCM water in PySCF (23 atoms): 353 s on 16 vCPUs (AMD EPYC).", "vibrations by B3LYP-D4 in C-PCM water, in PySCF, 2 runs (17 to 20 atoms): 270 to 361 s each on 16 vCPUs (AMD EPYC).", "def2-TZVPD single points in PySCF, in three functionals in SMD water, 2 runs (53 to 56 atoms): 546 to 932 s each on 32 vCPUs (AMD EPYC, Intel Xeon)."]}